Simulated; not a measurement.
{"conductor": "CuAl2 (θ phase)", "boundary": "Σ5 (310)[001] symmetric tilt boundary", "disorientation_deg": 36.9, "guest": "Mo in place of Al", "series": ["The resistance that guests add to the Σ5 (310)[001] symmetric tilt boundary of CuAl2 (θ phase)", "The resistance that Mo adds to conductors' grain boundaries"], "method": "Landauer transmission at zero bias between two semi-infinite perfect crystals, from plane-wave PAW DFT in our DFT code, in r²SCAN, PBEsol and LAK (the meta-GGA of Lebeda, Aschebrock and Kümmel), all on one structure. The junction's potential comes from a slab of 162 atoms, with about 15 Å or more of each crystal, k-points that span 38 Å or more, a Gaussian smearing of 0.1 eV and no search for lower electronic states. Each crystal's potential comes from a bulk run of its own. The plane waves fade out smoothly around 450 eV in r²SCAN, 360 eV in PBEsol and 570 eV in LAK. The conductance per area, G, is averaged over the electrons' energies at 300 K, with the atoms at rest, and is summed over 934 inequivalent k-points in r²SCAN, which the program refined. With G₁ and G₂ the perfect crystals' ballistic conductances, the specific resistance is 1/G − (1/G₁ + 1/G₂)/2, a formula that takes the arriving electrons' directions to be randomised. 1 fΩ m² is 10⁻¹⁵ Ω m². Those sizes and methods are of the cell with 2.2 guests per nm². The clean boundary has the same cutoffs, in its own repeat.", "structure_found_by": "The clean boundary is flat, ordered and at 0 K. 829 trials on interatomic potentials, ranked by the learned potential PET-MAD, proposed its forms, at the crystal's own composition. r²SCAN relaxed the best in a periodic bicrystal, whose boundaries are about 13 Å apart, and this is the lowest that ended soundly, or the simplest that ties with it. It was then set between two perfect crystals at r²SCAN's lattice, which were held at the offset of that bicrystal's grains, and r²SCAN relaxed the 21 Å between them again, in a slab with about 7 Å or more of each. At 1.1 guests per nm², a learned potential proposed the guest's sites, r²SCAN relaxed 7 of them, and the lowest sound one was taken. Each denser cell starts from that site in a smaller repeat, with no new search, so it needn't be the lowest form at its coverage, and whether it would form wasn't calculated. Every cell was relaxed as a bicrystal with guests at one of its two boundaries, whose grains could part and slide, and then between perfect crystals as the clean one was. The guests are an ordered array, and not a random one. The dilute guest had no moment over 0.1 μB, so no cell has spin.", "tests": "On 15 ordered grain boundaries in 11 conductors, 25 Å of each crystal in the slab changed the resistance by at most 0.5%. Relaxing a region about 10 Å thicker around each of those boundaries changed its resistance by at most 2%. As a second code, SIESTA with TBtrans repeated 200 of our smaller ordered boundaries in PBEsol, on the same structures and by the same formula. Of those, 95 had a guest, and 183 were drawn at random. It gave no result on 2 more. Our DFT code's whole resistance differed from SIESTA's by a median 1.3%, and by at most 20%. In seven null tests, in which the guest was the host's own atom in a shaken supercell, the resistance came within 1.5% of the clean boundary's, and our margin for a real change is twice that. Without the refined run, what the guests add in the main method moved by a median 0.2% of the clean boundary's resistance, and by at most 3%, in 51 cells of 19 cases. A null test at copper's coherent twin was then 3.6% off, so without that run the margin is 7% at a boundary that reflects under a tenth.", "lab_check": "We found no usable measurement of what a known amount of an impurity adds to a boundary's resistance. On elemental metals' clean boundaries this method missed its lab check, as in earlier studies, since real polycrystals resisted up to several times as much.", "doubts": ["Some of these results are doubtful; see the notes after them."], "the_dilute_site": {"about": "In r²SCAN, PBEsol and RPBE, on r²SCAN's structures, scaled to each method's lattice, at a fixed length and at 0 K. A negative energy favours the boundary over the guest's lowest such site in the bulk. In 20 tests, twice the area moved such an energy by about 0.04 eV on average (3 to 6% of the mean size), and by 0.2 eV at most. The lab check above isn't of these energies.", "sort": "in place of Al", "distance_from_the_boundary's_plane_A": 0.0, "segregation_energy_eV": {"r²SCAN": -0.56, "PBEsol": -0.53, "RPBE": -0.5}}, "by_coverage": [{"guests_per_nm2": 1.1, "guests'_spacing_along_their_rows_and_between_those_A": [9.6, 9.5], "doubts": ["Some of these results are doubtful; see the notes after them."], "results": {"r²SCAN": {"specific_resistance_fOhm_m2": 0.791, "conductance_per_fOhm_m2": 0.5344, "perfect_crystal's_ballistic_conductance_per_fOhm_m2": 0.926, "percent_of_channels_reflected": 42.3, "program's_estimate_of_the_k_sum's_error_in_the_conductance_percent": 0.7}, "PBEsol": {"specific_resistance_fOhm_m2": 0.751, "conductance_per_fOhm_m2": 0.5567, "perfect_crystal's_ballistic_conductance_per_fOhm_m2": 0.957, "percent_of_channels_reflected": 41.8, "program's_estimate_of_the_k_sum's_error_in_the_conductance_percent": 0.7}, "LAK": {"specific_resistance_fOhm_m2": 0.809, "conductance_per_fOhm_m2": 0.5242, "perfect_crystal's_ballistic_conductance_per_fOhm_m2": 0.91, "percent_of_channels_reflected": 42.4, "program's_estimate_of_the_k_sum's_error_in_the_conductance_percent": 0.7}}, "clean_boundary's_specific_resistance_fOhm_m2": {"r²SCAN": 0.502, "PBEsol": 0.447, "LAK": 0.524}, "added_resistance_fOhm_m2": {"r²SCAN": 0.289, "PBEsol": 0.304, "LAK": 0.285}, "added_as_percent_of_the_clean": {"r²SCAN": 58, "PBEsol": 68, "LAK": 54}, "agreement": "All 3 methods with a value have it raise the resistance, by 54% to 68%.", "in_r²SCAN": {"guest's_neighbours_within_1.25_times_its_shortest_bonds_A": {"Al": [2.6, 2.6, 2.86, 2.87, 2.87, 2.88, 2.88, 2.91, 2.91, 2.94, 2.94], "Cu": [2.73, 2.73]}, "widening_over_the_clean_boundary_A": 0.01, "grains'_slide_from_the_start_A": 0.0, "largest_change_in_a_distance_under_3.5_A_from_the_start_A": 0.06, "guest's_Bader_charge_e": "left out, as the program doubted its basins"}, "notes_on_the_results": {"doubts": ["In r²SCAN and PBEsol and LAK this cell or the clean one lacks the second, refined self-consistent run, so their difference is less sure."]}}, {"guests_per_nm2": 2.2, "guests'_spacing_along_their_rows_and_between_those_A": [4.8, 9.5], "doubts": ["Some of these results are doubtful; see the notes after them."], "results": {"r²SCAN": {"specific_resistance_fOhm_m2": 1.0, "conductance_per_fOhm_m2": 0.4795, "perfect_crystal's_ballistic_conductance_per_fOhm_m2": 0.924, "percent_of_channels_reflected": 48.1, "program's_estimate_of_the_k_sum's_error_in_the_conductance_percent": 0.8}, "PBEsol": {"specific_resistance_fOhm_m2": 0.945, "conductance_per_fOhm_m2": 0.5022, "perfect_crystal's_ballistic_conductance_per_fOhm_m2": 0.956, "percent_of_channels_reflected": 47.5, "program's_estimate_of_the_k_sum's_error_in_the_conductance_percent": 0.7}, "LAK": {"specific_resistance_fOhm_m2": 1.02, "conductance_per_fOhm_m2": 0.4712, "perfect_crystal's_ballistic_conductance_per_fOhm_m2": 0.908, "percent_of_channels_reflected": 48.1, "program's_estimate_of_the_k_sum's_error_in_the_conductance_percent": 0.7}}, "clean_boundary's_specific_resistance_fOhm_m2": {"r²SCAN": 0.502, "PBEsol": 0.447, "LAK": 0.524}, "added_resistance_fOhm_m2": {"r²SCAN": 0.501, "PBEsol": 0.498, "LAK": 0.497}, "added_as_percent_of_the_clean": {"r²SCAN": 100, "PBEsol": 111, "LAK": 95}, "agreement": "All 3 methods with a value have it raise the resistance, by 95% to 111%.", "in_r²SCAN": {"guest's_neighbours_within_1.25_times_its_shortest_bonds_A": {"Al": [2.6, 2.61, 2.82, 2.87, 2.87, 2.87, 2.87, 2.88, 2.88, 2.95, 2.95], "Cu": [2.73, 2.73]}, "widening_over_the_clean_boundary_A": -0.02, "grains'_slide_from_the_start_A": 0.0, "largest_change_in_a_distance_under_3.5_A_from_the_start_A": 0.19, "guest's_Bader_charge_e": -1.58}, "notes_on_the_results": {"doubts": ["In r²SCAN and PBEsol and LAK this cell or the clean one lacks the second, refined self-consistent run, so their difference is less sure."]}}], "the_boundary": {"about": "In r²SCAN, for the clean boundary in the periodic bicrystal. A bond joins unlike atoms within 3.2 Å. An atom is disturbed if its neighbours lie, as a root mean square, over a tenth of the shortest bond from their places in either grain.", "lattice_constants_A": [6.001, 6.001, 4.8], "energy_J_m2": 0.273, "excess_volume_A3_per_A2": 0.07, "repeat's_area_A2": 45.5, "the_boundary's_plane_is": "a mirror", "disturbed_atoms_per_nm2": 22.0, "net_bonds_missing_per_nm2": 0.0, "shortest_distances_A": {"bicrystal": {"Al–Al": 2.64, "Al–Cu": 2.38, "Cu–Cu": 2.35}, "bulk": {"Al–Al": 2.7, "Al–Cu": 2.56, "Cu–Cu": 2.4}}}, "structure_at_2.2_guests_per_nm2": {"guest's_place_among_the_atoms_between_counted_from_0": 31, "repeat_in_the_plane_A": [[4.7997, 0.0, 0.0], [2.3999, 9.4891, 0.0]], "lower_crystal": {"fills_the_heights_below_A": 2.877, "vectors_A": [[4.7997, 0.0, 0.0], [-2.3999, 9.4891, 0.0], [-2.3999, 3.7956, 1.8978]], "atoms_A": [["Cu", 1.195, 2.86, 5.724], ["Cu", 3.595, 2.86, 5.724], ["Al", -0.005, -0.591, 7.882], ["Al", 2.395, 4.413, 7.362], ["Al", -0.005, 2.6, 7.966], ["Al", 2.395, 1.222, 7.277]]}, "atoms_between_A": [["Al", 4.795, 3.12, 3.478], ["Al", 4.795, 6.315, 3.563], ["Cu", 5.997, 8.553, 3.819], ["Cu", 3.593, 8.553, 3.819], ["Al", 2.395, 1.297, 4.088], ["Al", 2.395, 4.508, 4.172], ["Al", 2.395, 6.919, 5.379], ["Al", 4.795, 0.62, 5.461], ["Cu", 1.196, 2.859, 5.713], ["Cu", 3.594, 2.859, 5.713], ["Al", 4.795, 5.105, 5.98], ["Al", 4.795, 8.28, 6.059], ["Al", 2.395, 1.197, 7.247], ["Al", 2.395, 4.427, 7.313], ["Cu", 3.592, 6.658, 7.628], ["Cu", 5.998, 6.658, 7.628], ["Al", 2.395, 8.886, 7.87], ["Al", 4.795, 2.543, 7.951], ["Al", 4.795, 4.98, 9.131], ["Al", 4.795, 8.191, 9.263], ["Cu", 1.209, 0.911, 9.517], ["Cu", 3.581, 0.911, 9.517], ["Al", 2.395, 3.168, 9.665], ["Al", 2.395, 6.401, 9.877], ["Al", 4.795, 2.464, 11.057], ["Al", 2.395, 8.823, 11.144], ["Cu", 3.568, 4.675, 11.331], ["Cu", 1.222, 4.675, 11.332], ["Al", 4.795, 6.824, 11.676], ["Al", 2.395, 0.57, 11.89], ["Al", 2.395, 2.913, 13.339], ["Mo", 4.795, 1.198, 13.334], ["Al", 2.395, 5.903, 13.334], ["Al", 4.795, 4.015, 13.334], ["Cu", 5.998, 8.233, 13.334], ["Cu", 3.591, 8.233, 13.334], ["Al", 2.395, 0.569, 14.78], ["Al", 4.795, 6.823, 14.992], ["Cu", 1.222, 4.675, 15.337], ["Cu", 3.568, 4.675, 15.337], ["Al", 2.395, 8.823, 15.524], ["Al", 4.795, 2.463, 15.611], ["Al", 2.395, 6.4, 16.791], ["Al", 2.395, 3.167, 17.003], ["Cu", 1.209, 0.91, 17.152], ["Cu", 3.581, 0.911, 17.152], ["Al", 4.795, 8.191, 17.405], ["Al", 4.795, 4.98, 17.538], ["Al", 4.795, 2.543, 18.718], ["Al", 2.395, 8.886, 18.799], ["Cu", 5.998, 6.658, 19.04], ["Cu", 3.592, 6.658, 19.04], ["Al", 2.395, 4.428, 19.355], ["Al", 2.395, 1.198, 19.422], ["Al", 4.795, 8.28, 20.61], ["Al", 4.795, 5.106, 20.689], ["Cu", 3.594, 2.86, 20.956], ["Cu", 1.196, 2.86, 20.956], ["Al", 4.795, 0.621, 21.208], ["Al", 2.395, 6.92, 21.289], ["Al", 2.395, 4.509, 22.497], ["Al", 2.395, 1.298, 22.581], ["Cu", 3.593, 8.554, 22.85], ["Cu", 5.997, 8.554, 22.85], ["Al", 4.795, 6.316, 23.106], ["Al", 4.795, 3.122, 23.19]], "upper_crystal": {"fills_the_heights_above_A": 23.791, "vectors_A": [[-4.7997, 0.0, 0.0], [2.3999, -9.4891, 0.0], [2.3999, -3.7956, 1.8978]], "atoms_A": [["Cu", 1.195, 0.963, 17.149], ["Cu", -1.205, 0.963, 17.149], ["Al", 2.395, 4.414, 19.306], ["Al", -0.005, -0.59, 18.787], ["Al", 2.395, 1.223, 19.391], ["Al", -0.005, 2.601, 18.702]]}}, "notes_on_the_results": {"doubts": ["Its disturbed atoms lie in separate layers, or spread over more than 9 Å, so it may include a fault beside the named boundary, and its values are those of the whole."]}, "run_times": ["r²SCAN relaxation between two leads, in our DFT code (114 atoms): 16 s on one H200.", "r²SCAN relaxation of a bicrystal and its third vector, in our DFT code, 2 runs (84 to 168 atoms): 51 to 137 s each on 32 vCPUs (AMD EPYC 9755).", "r²SCAN relaxation of a bicrystal and its third vector, in our DFT code, 2 runs (84 to 168 atoms): 10 to 11 s each on one H100.", "r²SCAN relaxation between two leads, in our DFT code, 2 runs (114 to 228 atoms): 102 to 254 s each on 32 vCPUs (AMD EPYC 9755, Intel Xeon 6975P-C).", "r²SCAN transmission in our DFT code, 2 runs (162 to 324 atoms): 82 to 318 s each on one H100.", "PBEsol transmission in our DFT code (324 atoms): 237 s on one H100.", "LAK transmission in our DFT code, 2 runs (162 to 324 atoms): 117 to 415 s each on one H100.", "PBEsol transmission in our DFT code, 2 runs (162 atoms): 914 to 1,441 s each on 32 vCPUs (AMD EPYC, AMD EPYC 9755).", "r²SCAN transmission in our DFT code (162 atoms): 3,322 s on 32 vCPUs (Intel Xeon).", "LAK transmission in our DFT code (162 atoms): 2,241 s on 32 vCPUs (AMD EPYC)."]}